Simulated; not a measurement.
{"formula": "ScFe4Sb12", "space_group": "Im-3", "property": "electric field gradients and quadrupole couplings", "method": {"name": "r²SCAN", "program": "dft", "known_error": "In our tests on 74 crystals, none a known magnet or with a U, 83 quadrupole couplings lay typically 10% from the measured ones, but small ones can be far off, and in four salts with nearly degenerate d orbitals Fe's Mössbauer splittings were mostly 1.6 to 3 times too large."}, "notes": ["The gradients are for atoms at rest. Vzz is the tensor's principal value of largest size. A coupling is the size of eQVzz/h, for the isotope's tabulated quadrupole moment Q (Stone, IAEA, INDC(NDS)-0833, 2021).", "Spin–orbit coupling is left out, which can move the gradients at and beside Sb. In our tests it moved some heavy elements' by next to nothing, and Bi's in Bi₂Se₃ by over half.", "The gradients are those of the magnetic state, whose order, uneven filling of the orbitals or slight distortion can give a site a gradient or an asymmetry that the structure's symmetry forbids. Where it makes a site's atoms differ, the largest is given. An NQR line leaves out the hyperfine field of that order, which would split it.", "The remaining notes are on the crystal's structure and ground state.", "r²SCAN puts the magnetic metals Cr, Fe and Co too low in energy beside many of their compounds, so one that has been made can seem unstable, most of all where that element is among its competing phases.", "r²SCAN can give a metal moments that are too large, or that the real one lacks, and can choose the wrong order."], "caution": "Some of these results are doubtful; see the notes after them.", "structure": {"cell": {"a": 9.158}, "sites": [["Sc", "2a", 0, 0, 0], ["Fe", "8c", 0.25, 0.25, 0.25], ["Sb", "24g", 0, 0.1586, 0.3323]], "relaxed_in": "r²SCAN", "starting_structure": "a calculated one from the Alexandria database"}, "values": {"sites": {"Sc": {"Vzz_1e21_V_per_m2": 0.0}, "Fe": {"Vzz_1e21_V_per_m2": 6.15, "asymmetry": 0.0}, "Sb": {"Vzz_1e21_V_per_m2": -18.4, "asymmetry": 0.51, "Vzz_axis": "along ⟨100⟩", "isotope": "121Sb", "quadrupole_coupling_size_MHz": 241, "highest_NQR_line_MHz": 69.1}}}, "ground_state": {"method": "r²SCAN", "program": "dft", "energy_above_hull_meV_per_atom": 118, "magnetic_order": "antiferromagnetic"}, "notes_on_the_results": {"notes": ["By Löwdin's projections, Sb's p orbital along the axis of Vzz holds 1.21 electrons, and the two across it 1.08 each on average. These counts move charge from anions to cations, so they compare only between sites with like neighbours, and to about 0.03 electron. In our tests an imbalance of under 0.2 electron followed the gradient poorly.", "At Fe, a coarser mesh of k-points may change the gradient by up to a quarter, or by 0.04 × 10²¹ V/m² where it is small."]}, "run_times": {"this_property": ["r²SCAN single point with electric field gradients, 2 runs (34 atoms, spin-polarised): 67 s (5×5×5 k-mesh) and 86 s (128 k-points) on 16 vCPUs (Intel Xeon).", "r²SCAN single point (34 atoms, 128 k-points, spin-polarised): 2.0 min on 16 vCPUs (Intel Xeon).", "Together these used 74 vCPU-minutes."]}}